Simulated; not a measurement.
{"formula": "Ba3(BO3)(PO4)", "space_group": "P6_3mc", "property": "surface energy and band edges", "of": {"face": "(1 0 -1 1)", "terminations": ["half a plane of Ba, with 2 O at 0.14 Å and P at 1.00 Å beneath it as cut", "Ba, with half a plane of Ba at 0.78 Å and 2 O at 0.97 Å beneath it as cut"]}, "method": {"name": "r²SCAN on a slab", "program": "dft"}, "notes": ["Those differ slightly, which adds to the error of any difference between the runs, and can by itself fail a check.", "The cut isn't flat, but goes round some atoms.", "The cut breaks 25.7 Ba–O (2.74 to 3.19 Å) bonds per nm², for the two new faces together.", "The slab's two sides differ, so its energy and stress are their means, and any pair of numbers is in the order of the terminations.", "The slab is bare and stoichiometric. A learned potential (PET-OMat) chose its cut and starting positions, from which r²SCAN relaxed it, with its middle held.", "The remaining notes are on the crystal's structure and ground state.", "The gap in r²SCAN is typically 20 to 30% too narrow, by our tests."], "caution": "Some of these results are doubtful; see the notes after them.", "values": {"mean_surface_energy_J_per_m2": null, "ionisation_energy_eV": null, "electron_affinity_eV": null}, "structure": {"cell": {"a": 5.521, "c": 14.723}, "sites": [["Ba", "2a", 0, 0, 0], ["Ba", "2b", "1/3", "2/3", 0.1213], ["Ba", "2b", "1/3", "2/3", 0.8374], ["B", "2b", "1/3", "2/3", 0.4787], ["P", "2a", 0, 0, 0.2231], ["O", "2a", 0, 0, 0.3276], ["O", "6c", 0.1511, 0.8489, 0.6866], ["O", "6c", 0.4786, 0.5214, 0.478]], "relaxed_in": "r²SCAN", "starting_structure": "a calculated one from the Materials Project", "slab": {"atoms": 72, "thickness_A": 13.6, "surface_cell": {"a": 5.52, "b": 15.72, "gamma": 79.9}}}, "ground_state": {"method": "r²SCAN", "program": "dft", "energy_above_hull_meV_per_atom": 29, "magnetic_order": "none"}, "notes_on_the_results": {"notes": ["More than 3.5 Å below the face, neighbouring atoms move 1.7 Å against each other as the slab relaxes, so it may no longer be a piece of this crystal. So its figures are unreliable, and none is given as a value."], "on_the_method": {"known_error": "None applies, since it gives no value."}}, "run_times": {"this_property": ["The learned potential PET-OMat, first guess at the structure, which DFT may not use (24 atoms): 8 s on 4 vCPUs (Intel Xeon).", "The learned potential PET-OMat, screening and relaxations of candidate slabs, 5 runs: from 3.9 min (at most 128 atoms, 1 face) to 17 min (at most 128 atoms, 11 faces) on 16 vCPUs, summing to 36 min.", "r²SCAN single point, 2 runs (48 atoms, cell with vacuum): 39 s (16 k-points) and 1.7 min (100 k-points) on 16 vCPUs (AMD EPYC).", "r²SCAN single point, 6 runs (24 atoms): from 17 s (32 k-points) to 2.6 min (108 k-points) on 4 vCPUs (AMD EPYC), summing to 9.6 min.", "r²SCAN single point, 16 runs: from 26 s (24 atoms, 500 k-points) to 11 min (120 atoms, 40 k-points, cell with vacuum) on 16 vCPUs (AMD EPYC), summing to 77 min.", "r²SCAN relaxation in a fixed cell, 5 runs (cell with vacuum): from 1.8 min (72 atoms, 3 k-points, 10 steps) to 10 min (120 atoms, 21 k-points, 12 steps) on 16 vCPUs (AMD EPYC), summing to 21 min.", "r²SCAN single point with band energies (120 atoms, 40 k-points, bands at 18 k-points, cell with vacuum): 21 min on 16 vCPUs (AMD EPYC).", "r²SCAN single point with band energies (24 atoms, 32 k-points, bands at 1 k-point): 25 s on 4 vCPUs (AMD EPYC).", "HSE06 single point with band energies (24 atoms, 32 k-points, bands at 2 k-points): 46 s on 16 vCPUs (AMD EPYC).", "Together these used 43 vCPU-hours.", "These runs were for 5 cuts of its faces together."]}}